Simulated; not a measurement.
{"formula": "MgZn7O8", "space_group": "P3m1", "property": "point defect", "of": {"defect": "F on O's site", "site": ["O", "1a", 0, 0, 0.3792]}, "method": {"name": "r²SCAN supercell at one k-point, searched from several starting structures in PBEsol, corrected for its size, and set against HSE06's band edges", "program": "VASP 6.6.1, with our DFT code for the band edges and the permittivity, and pydefect 0.10.1 for the correction", "known_error": "Twenty donors' levels were 0.15 eV from measured ones on average, but the seven deeper than 0.1 eV were 0.4 off and the worst 1.4; formation energies were 0.5 eV off for Schottky and Frenkel pairs, nearly all in halides, and a like calculation of neutral oxygen vacancies was 0.8 eV off."}, "notes": ["The remaining notes are on the crystal's structure and ground state.", "The gap of an oxide of Zn, Cd, In or tetravalent Sn in r²SCAN is often half the real one."], "caution": "Some of these results are doubtful; see the notes after them.", "values": {"host_band_gap_eV": 2.82, "stable_charges": [1, 0], "transition_levels": [{"charges": "+1/0", "above_valence_band_eV": 2.77, "below_conduction_band_eV": 0.04, "kind": "shallow donor"}], "formation_energy_with_fermi_level_at_valence_band_top_eV": {"+1": -1.68, "0": 1.09}, "formation_energy_with_fermi_level_in_mid_gap_eV": -0.27, "growth_for_these_energies": {"favours_the_defect": "most", "chemical_potentials_from_elements_at_0_K_eV": {"F": -4.42, "O": -3.27}, "in_equilibrium_with": ["the phases into which the crystal would decompose, in its place", "elemental Zn", "solid ZnO from the Materials Project", "solid MgF₂ from the Materials Project"]}}, "structure": {"cell": {"a": 6.478, "c": 5.199}, "sites": [["Mg", "1a", 0, 0, 0], ["Zn", "1b", "1/3", "2/3", 0.4987], ["Zn", "3d", 0.5007, 0.4993, 0.998], ["Zn", "3d", 0.8332, 0.1668, 0.5005], ["O", "1a", 0, 0, 0.3792], ["O", "1b", "1/3", "2/3", 0.8799], ["O", "3d", 0.5001, 0.4999, 0.3796], ["O", "3d", 0.8342, 0.1658, 0.8809]], "relaxed_in": "r²SCAN", "starting_structure": "a calculated one from the Materials Project"}, "ground_state": {"method": "r²SCAN", "program": "our DFT code", "energy_above_hull_meV_per_atom": 12, "magnetic_order": "none"}, "notes_on_the_results": {"notes": ["Charges from +1 to −1 were calculated, in a supercell of 96 atoms whose images lie 10.4 Å apart. There, at one mean-value k-point, away from Γ, VASP relaxed eleven defect structures with PBEsol, and then, with r²SCAN, the best at each charge that the defect held. A relaxation stops, often at its first step in the second functional, once it is predicted to gain under 4 meV more in the first or 8 meV in the second, and that gain is counted. One that runs out of steps may have up to 50 meV left. The size correction (after Kumagai and Oba) uses a static permittivity of 8.2 to 9.1 by axis. Of three sites it is on the one that is lowest at a charge of +1, by 0.04 and 0.05 eV in PBEsol. Its other charges were started only there, and on another site its levels may differ. Of the four sites that O has, only three were calculated.", "Aligned by the mean electrostatic potential, HSE06's valence-band top lies 0.92 eV below r²SCAN's, and its conduction-band bottom 0.36 eV above r²SCAN's, whose gap is 1.54 eV with the supercell's settings. Unless it is said below, a deep level stays put while those edges move, so its depth changes by that edge's shift.", "The level (+1/0) is shallow: no deeper state of its electron was found by a search that began in PBEsol, and a hydrogen-like model with a calculated band mass of 0.23 free-electron masses binds it by roughly 0.044 eV.", "At a charge of +1, it has 1 Mg at 2.00 Å and 3 Zn at 2.22 Å, where O had 1 Mg at 1.97 Å and 3 Zn at 1.97 Å.", "These energies put the crystal 12 meV per atom above its competing phases of other formulas, which is within the functional's error, so it is taken as level with them, which narrows the chemical potentials' range or fixes them.", "At a charge of −1 the extra electrons spread widely from each of the search's usual starting structures that settled in PBEsol, whose conduction band lies too low. So four distorted starting structures were relaxed again at a k-point where that band lies 1.14 eV higher. The lowest structure that kept those electrons localised was relaxed in r²SCAN at the usual k-point, and kept them there too.", "With the Fermi level at the valence-band top, the formation energy is 5.52 eV at a charge of −1. By these runs that charge is never stable, and in a larger cell the defect may not keep it.", "F₂ and O₂ are taken as no richer than at 1000 K and 1 bar, and all else is at 0 K. With the Fermi level less than 1.68 eV above the valence-band top its energy is below zero, so it would form until it had pushed the Fermi level back.", "Only the nearest neighbours are listed, so longer bonds may be left out. HSE06 often makes so wide a gap too narrow, by a few tenths of an eV or, in the widest, by over 2 eV, so levels may lie further from one edge or both than is given, and one just inside the true gap may be missed. The edges' error also passes into the formation energies of charged states, and of those with a shallow or localised carrier."]}, "run_times": {"this_property": ["Our DFT code, r²SCAN single point (16 atoms, 60 k-points): 10 s on 4 vCPUs (Intel Xeon 6975P-C).", "Our DFT code, HSE06 single point (16 atoms, 60 k-points): 25 s on 16 vCPUs (AMD EPYC).", "Our DFT code, r²SCAN single point with band energies (16 atoms, 150 k-points, bands at 4 k-points): 10 s on 4 vCPUs (AMD EPYC).", "Our DFT code, r²SCAN DFPT Γ-point phonons, permittivity and Born charges with their ground state (16 atoms, 150 k-points, further k-points of its own for the field's response): 1.8 min on 16 vCPUs (Intel Xeon).", "pydefect, finite-size charge corrections, 11 runs: 2 to 4 s each on 4 vCPUs (AMD EPYC), summing to 33 s.", "Its runs, timed or not, include those on the perfect crystal, and any on an element, but not those behind its hull of competing phases."]}}